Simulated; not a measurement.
{"property": "migration barrier of a dopant or an impurity", "host": "GaSb", "host_structure": "zinc-blende", "guest": "In", "defect": "interstitial In", "charge": 1, "unpaired_electrons": 0, "choice_of_charge": "A rough first look in r²SCAN tried the charges +3 and +1, and set aside +3, for which it had no lowest form that held its carriers. This one was taken as the only one left. It needn't be the stable one at a given Fermi level.", "definition": "The highest point of the lowest path that was found on which the guest can travel without end in at least one direction, counted from the defect's lowest form (a form is a relaxed local minimum), at a fixed charge and spin. As for diffusion in equilibrium, the path needn't pass through that form, though a guest that starts there has to get out of it first. The guest may take a host atom's site while that atom stays beside it (within 3.3 Å for the lowest form, unless the path has a lower one, and about 4.7 Å on the way, or 0.3 Å more in the larger cell). It leaves out the energy to form the defect, and any trapping at others.", "method": "Plane-wave PAW DFT in our DFT code, on the host's r²SCAN lattice, with the supercell fixed and all atoms free. Forms were relaxed from many starts and joined by climbing-image elastic bands, in r²SCAN at 420 eV, in 64 sites with 2×2×2 k-points. The search then went on from its low forms and hops in 128 sites with one mean-value k-point. In all it took 85 relaxations and 45 bands in r²SCAN. r²SCAN's barrier is from single points on the deciding structures, at 520 eV with 2×2×2 k-points. HSE06's adds to each of those the change from r²SCAN to HSE06 in the 64-site cell, where both relaxed the forms and the bands. HSE06 had no search of its own. The barrier has no spin polarisation. Single points at 420 eV, with the searches' k-points, then tested the lowest form and the highest saddle against r²SCAN's triplet and, if that lay under 2.5 eV above, against a start with opposite spins. Warnings about magnetism can come from those. A charged cell has a uniform background, and no correction, which would nearly cancel in a barrier. There is no zero-point, thermal, spin–orbit or added dispersion term.", "known_errors": "Against measured barriers of interstitials, r²SCAN missed 13 in covalent semiconductors, mostly silicon, by 0.11 eV on average (at worst 0.75 too low); 5 of H, Li and He in TiO₂, SnO₂ and In₂O₃ by 0.42 eV on average (at worst 1.15 too low); and 10 loosely measured ones, most in nitrides, by 0.43 eV on average (at worst 1.15 too low). HSE06 did about as well. None was of a halogen or in HfO₂, ZrO₂ or Al₂O₃, and a measured barrier can include trapping or be along a harder direction. The search can miss a lower form or path. A second one, with other random starts and twice the effort, moved 3 of 97 barriers by over 0.1 eV. VASP, on the same structures, came within 0.02 eV of 18 r²SCAN barriers of closed-shell defects in hosts with a gap, on average, and 0.11 at worst.", "migration_barrier_eV": {"r2SCAN": 1.41, "HSE06": 1.49}, "r2SCAN_barrier_is_for_travel": "in all three dimensions", "directions": {"about": "These are r²SCAN's as relaxed, and those by extent count from form A. Directions and planes are in the conventional cell, and stand for their equivalents, which together may span more dimensions than one path does. All but the lowest had a lighter search, and so are upper bounds.", "r2SCAN_barriers_by_extent_of_travel_eV": {"in all three dimensions": 1.4}, "if_it_never_rests_on_a_host_site": {"r2SCAN_barrier_eV": 1.06, "from_a_form_whose_r2SCAN_energy_is_eV": 0.45, "which_is": "In between the sites. Nearest to the guest are 4 Ga at 2.83 to 2.84 Å and 6 Sb at 3.13 to 3.15 Å."}}, "path": {"about": "Structures and energies here are r²SCAN's as relaxed, before the final single points, and energies count from form A. A letter stands for all of a form's copies by symmetry, and a hop may be taken either way. Up to five of the lowest forms are listed, with those on the path. Other atoms than those named may lie well off their sites.", "forms": {"A": {"r2SCAN_energy_eV": 0.0, "is": "In on a site of Ga, with a displaced Ga atom 2.9 Å from it. Nearest to the guest are 4 Sb at 2.74 to 2.86 Å and 1 Ga at 2.88 Å."}, "B": {"r2SCAN_energy_eV": 0.27, "is": "In on a site of Ga, with a displaced Ga atom 3.1 Å from it. Nearest to the guest are 4 Sb at 2.77 to 2.87 Å and 1 Ga at 3.15 Å."}, "C": {"r2SCAN_energy_eV": 0.45, "is": "In between the sites. Nearest to the guest are 4 Ga at 2.83 to 2.84 Å and 6 Sb at 3.13 to 3.15 Å."}, "D": {"r2SCAN_energy_eV": 0.92, "is": "In between the sites. Nearest to the guest are 4 Sb at 2.85 to 2.87 Å and 6 Ga at 3.13 to 3.15 Å."}, "E": {"r2SCAN_energy_eV": 1.38, "is": "In between the sites. Nearest to the guest are 1 Ga at 2.61 Å, 1 Sb at 2.76 Å and 2 Ga at 2.98 to 2.99 Å."}}, "hops": [{"hop": 1, "between": ["A", "C"], "largest_moves": "Ga by 2.6 Å and In by 2.6 Å", "r2SCAN_energies_along_it_eV": [0.0, 0.13, 0.62, 1.07, 1.4, 1.18, 0.9, 0.55, 0.46], "is_the_highest": true}], "a_sequence_of_hops_that_repeats": [1, 1], "at_the_highest_saddle": "Nearest to the guest are 3 Sb at 2.79 to 2.98 Å and 4 Ga at 2.91 to 3.21 Å."}, "r2SCAN_as_relaxed_by_sites_in_the_supercell_eV": {"64": 1.38, "128": 1.4, "64, for the larger cell's form and saddle": 1.38}, "structures": {"about": "The cells are the host's r²SCAN ones. The atoms are those within 4.5 Å of the guest, in Å from it, as r²SCAN relaxed them. The saddle needn't lie beside the lowest form.", "space_group": "F-43m (216)", "conventional_cell_ang": [[6.132, 0.0, 0.0], [0.0, 6.132, 0.0], [0.0, 0.0, 6.132]], "supercell_ang": [[0.0, 12.265, 12.265], [12.265, 0.0, 12.265], [12.265, 12.265, 0.0]], "lowest_form": ["In 0.00 0.00 0.00", "Sb 1.58 1.58 -1.58", "Sb 1.51 -1.71 1.71", "Sb -1.72 -1.71 -1.52", "Sb -1.72 1.52 1.71", "Ga -1.68 -1.66 1.66", "Ga 3.00 -0.12 -3.01", "Ga 3.00 3.01 0.12", "Ga -0.14 3.00 -3.00", "Ga 2.98 -0.10 3.21", "Ga 2.98 -3.22 0.10", "Ga -0.11 -3.22 -2.99", "Ga -0.11 2.99 3.22", "Ga -3.23 2.99 0.10", "Ga -3.23 -0.10 -2.99"], "highest_saddle": ["In 0.00 0.00 0.00", "Sb 0.50 2.70 -0.47", "Ga -2.06 0.15 2.05", "Sb -2.83 -0.76 -0.50", "Sb 0.50 -0.75 2.84", "Ga 2.02 1.12 -2.02", "Ga -1.16 -2.20 -2.02", "Ga 2.02 -2.21 1.16", "Sb 0.42 -0.53 -3.44", "Sb 3.44 -0.54 -0.41", "Sb 0.40 -3.66 -0.40"]}, "warnings_in_any_run_including_those_set_aside": {"cutoff_below_recommended": "The cutoff of 420 eV is below the recommended 500 eV.", "neb_end_point": "The last end point has a residual force of 0.295 eV/Å, so the barrier from this end point is underestimated.", "lost_moment": "An atom or the cell lost its initial magnetic moment.", "barrier_in_doubt": "The path is highest at an end point, so it has no barrier, to the accuracy of force_tolerance."}, "run_times": ["a first look at one charge, with several r²SCAN relaxations side by side, in our DFT code (65 atoms): 732 s on 16 vCPUs (AMD EPYC).", "a stretch of the search, which is many r²SCAN relaxations and elastic bands, in our DFT code, 5 runs (65 to 129 atoms): 5,397 to 6,889 s each on 16 vCPUs (AMD EPYC).", "r²SCAN single point, in our DFT code, 2 runs (65 atoms): 84 s each on 16 vCPUs (AMD EPYC).", "r²SCAN single point, at the higher cutoff and on the finer mesh, in our DFT code, 4 runs (129 atoms): 197 to 250 s each on 16 vCPUs (AMD EPYC).", "relaxations in r²SCAN and then in HSE06, in our DFT code (65 atoms): 423 s on 16 vCPUs (AMD EPYC).", "elastic bands in r²SCAN and then in HSE06, with their ends' relaxations, in our DFT code, 3 runs (65 atoms): 1,148 to 1,708 s each on 32 vCPUs (AMD EPYC).", "HSE06 single point, in our DFT code (65 atoms): 386 s on 16 vCPUs (AMD EPYC).", "r²SCAN single points that test a closed shell against spin-polarised states, in our DFT code (129 atoms): 654 s on 16 vCPUs (AMD EPYC).", "r²SCAN and HSE06 single points that test a closed shell against spin-polarised states, in our DFT code, 2 runs (65 atoms): 2,112 to 2,883 s each on 16 vCPUs (AMD EPYC).", "r²SCAN and HSE06 single points that test a closed shell against spin-polarised states, in our DFT code, 2 runs (65 atoms): 1,254 to 1,656 s each on 32 vCPUs (AMD EPYC)."]}